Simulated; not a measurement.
{"subject": "InGaZnO₄ with Ge on 4% of the Ga sites (4.9×10²⁰ cm⁻³)", "series": ["Dopants on 4% of the Ga sites of InGaZnO₄ (4.9×10²⁰ cm⁻³)", "Ge on Ga in InGaZnO₄"], "host": {"name": "InGaZnO₄", "space_group": "R3m", "conventional_vectors_ang": {"a": [-1.655, 2.867, 0.0], "b": [3.311, 0.0, 0.0], "c": [0.0, 0.0, -25.765]}, "about": "Its lattice was relaxed beforehand in our DFT code, with r²SCAN. It's a crystal with its Ga and Zn in separate layers. Real IGZO has those mixed, and in transistors is mostly amorphous.", "conduction_edge_at": "Γ", "valence_edge_at": "0.33 of the way from Γ to Z"}, "cell": {"about": "One neutral dopant in a periodic cell with the undoped lattice, so the dopants form an ordered array, all of them substitutional, with no pairs, clusters or compensating defects. It doesn't show whether so much can be dissolved, or how much of it would be active in a real sample. In particular, one neutral dopant can't form a negative DX centre by taking another's electron.", "formula": "Zn25In25Ga24O100Ge", "nearest_dopants_apart_ang": 12.8, "vectors_ang": [[0.0, -9.557, -8.588], [8.277, -4.779, 8.588], [-8.277, -4.779, 8.588]]}, "structure": {"method": "r²SCAN in VASP 6.6.1 (our patched build), on a k-mesh of 3×3×3, through Γ, with our own optimiser. PBEsol first relaxed 6 starts with no symmetry in a cell of 63 atoms: the dopant on its site, with its neighbours moved out or in, with a bond broken in either of two ways, and shaken. r²SCAN then relaxed the lowest few there, each with the symmetry that it nearly had, and the best once more with no symmetry and a bond stretched. The lowest, and up to three others that might be lower at this concentration, were then relaxed in this cell. A form with less symmetry is taken only if it's lower by about 0.03 eV. In r²SCAN, a dopant whose valence differs from the replaced atom's began with a moment, and unless one is given lost it, or was lower without it. A hybrid's own relaxation, which wasn't run, might trap a carrier that this leaves free.", "site": "Ga site, beside 5 O", "point_group": "3m", "keeps_the_site's_symmetry": true, "dopant's_move_ang": 0.01, "bonds_ang": ["O 1.833", "O 1.833", "O 1.833", "O 1.883", "O 1.905"], "the_replaced_atom's_bonds_ang": ["O 1.911", "O 1.911", "O 1.911", "O 1.954", "O 1.971"], "atoms_near_the_dopant_ang": ["Ge 0.000 0.000 0.000", "O -1.588 0.917 -0.017", "O 1.588 0.917 -0.017", "O 0.000 -1.833 -0.017", "O 0.000 0.000 1.883", "O 0.000 0.000 -1.905", "Zn -1.668 0.963 -2.567", "Zn 1.668 0.963 -2.567", "Zn 0.000 -1.926 -2.567", "Ga 3.325 -0.015 -0.005", "Ga -3.325 -0.015 -0.005", "Ga -1.676 -2.872 -0.005", "Ga 1.676 -2.872 -0.005", "Ga 1.649 2.887 -0.005", "Ga -1.649 2.887 -0.005", "In -1.667 0.962 3.037", "In 1.667 0.963 3.037", "In 0.000 -1.925 3.037", "O 3.297 0.008 1.935", "O -3.297 0.008 1.935", "O -1.642 -2.859 1.935", "O 1.642 -2.859 1.935", "O 1.655 2.851 1.935", "O -1.655 2.851 1.935", "O 3.295 0.006 -1.964", "O -3.295 0.006 -1.964", "O -3.322 -1.918 -0.024", "O -1.642 -2.856 -1.964", "O 1.642 -2.856 -1.964", "O 3.322 -1.918 -0.024", "O 0.000 3.836 -0.024", "O 1.653 2.850 -1.964", "O -1.653 2.850 -1.964"]}, "lattice_strain": {"method": "r²SCAN in VASP 6.6.1 (our patched build): the doped cell's stress, less the undoped cell's and corrected for the plane waves' cutoff and the forces left on its atoms, over the host's stiffness. This is the strain that would free the cell, to first order, averaged over the dopant's orientations. It includes the free carriers' own effect. The bands below are at the undoped lattice, and the gap's further change is the undoped host's under this strain, in r²SCAN.", "known_error": "Against measured lattices, for 17 dopants in Si, Ge, diamond, GaAs, GaSb and two oxides, the median error in the strain over the dopants' density was 0.25 Å³, or 9%, with every sign right, which passed our check. In those oxides, Nb's in SrTiO₃ was 1% too large, and Sn's in In₂O₃ 37% too small. It has no layered host.", "mean_linear_strain_percent": 0.063, "by_axis_percent": {"across c": 0.1, "along c": -0.012}, "linear_strain_over_the_dopants'_density_ang3": 1.28, "gap's_further_change_eV": -0.005}, "bands": {"method": "Each method is a self-consistent run in VASP 6.6.1 (our patched build) on the structure above, with a Gaussian smearing of 0.08 eV and no spin–orbit coupling. Our own script unfolds its orbitals by projecting them on the host's Bloch states. A doped cell's band edge is where most of the weight of the host's edge state has gone, so the dopant's own states may lie in the gap beyond it. Where the dopant splits degenerate states, an edge or valley is the mean of those that fold onto one k-point of the cell. Changes are from the same cell with no dopant, and an edge's own shift is against the mean potential at the cores of the host's atoms beyond the dopant's neighbours. A share on an atom is that of the weight within all the atoms' spheres. Carriers count as free where over half of their orbital (or 35%, if that gives a whole number of them) lies on the host's few states nearest the edge, or nearly all on its nearest dozen, and the edge itself holds some. Two filled orbitals that share one such state evenly count as one. The plane waves reach 430 eV, with the PAW files Ga_d_GW, Ge_d_GW, In_d_GW, O_GW and Zn_GW. The undoped host's Fermi surface for that many carriers comes from fine k-meshes of its primitive cell, in the same method, at 0 K, and gives the rigid bands' values. The unfolded band's shift and slope at one pair of k-points then give the values with the dopant, and those with the same carriers in a uniform background in its place. Those points lie away from the array's Bragg planes, on HSE06's surface for the nearest of 0.5, 1, 2 or 3 carriers in the cell. An ordered array also slows an orbital just by mixing in the host's states that it folds nearby, as a random alloy wouldn't. So the slope is divided by that which the same mixture of up to 14 of the nearest would have in the rigid bands. The Fermi level and the edges keep the array's repulsion between those states, except among nearly level ones, whose mean is taken. The optical mass is ne²/ε₀ωp², with ωp unscreened, so a measured plasma edge lies lower by about √ε∞. It has no enhancement by phonons. None of these functionals has the carriers' dynamical screening, which narrows a real doped crystal's gap, and only the hybrid has part of their exchange. The absorption edge is the lowest vertical transition that the carriers don't block, whether or not it's allowed, with no excitons or band tails. The band that holds no carriers is taken to shift as its edge does. The array folds host states near the conduction edge onto each other, and the dopant's self-consistent potential mixes them. The scattering potential is the root-mean-square matrix element between those that first become nearly level, about 0.80 eV from the edge and 0.50 Å⁻¹ apart, times the cell's volume. Where a second band is nearly level at the same wavevector, the mean includes the element with it too, which may be zero by symmetry. In the Born approximation the rate of scattering between them goes as its square. It isn't a mobility, and says nothing of scattering between other states. It's left out where the dopant mixes them strongly with further levels.", "known_error": "The masses missed our check against measured plasma energies: for 10 pairs of host and dopant, HSE06's median error was 32%, and the meta-GGAs' 19 to 34%. In HSE06, Mo in In₂O₃ got no mass, and counts as a miss. P in Ge was within 1%, Sn in In₂O₃ about 10% too light, C in GaAs 45% too heavy, and Nb in SrTiO₃ 65% too light. Two labs' masses for Al in ZnO themselves differ by a factor of 1.8. The rise of the absorption edge, or of the Fermi level over the valence edge, missed our check: for 10 donors in oxides and GaN, HSE06's was always above the measured one, by a median of 0.24 eV, or 82%, and the meta-GGAs' by 0.23 to 0.29 eV. It had the right order in 39 of the 41 pairs of one lab's samples that differ by over 0.05 eV. The gap's narrowing by carriers missed our check: for Si in β-Ga₂O₃ and Zn in GaAs, HSE06 gave only about 12% of that inferred from measurements, and the meta-GGAs about 5%. In our tests on F in ZnO and Al in Si, a cutoff of 620 eV with finer grids moved the meta-GGAs' change of gap, Fermi level and mass by at most 1%. For Al in 54 atoms of Si, a finer k-mesh moved HSE06's by 3%, 1% and under 1%. The array's shape matters. For 147 dopants in two shapes of cell, scaled to one concentration, r²SCAN's change of gap differed by a median of 0.012 eV (28% of it), and for one in ten by over 0.04 eV, or more than its own size. Between two shapes of cell, for 120 donors and acceptors in r²SCAN, the dopant's effect on the Fermi level differed by a median of 0.006 eV (2% of its depth), and for one in ten by over 0.04 eV (9%). Its effect on the mass differed by under 4% of the mass for nine in ten.", "r²SCAN, a meta-GGA": {"k_mesh": "3×3×3, through Γ", "spin": "It was run without spin.", "outcome": "Each dopant gives 1 free electron to the host's conduction band, or 4.9×10²⁰ cm⁻³.", "undoped_gap_eV": 1.749, "gap_change_eV": -0.042, "conduction_edge": {"shift_eV": -0.059, "weight_kept_percent": 99, "on_the_dopant_percent": 1.4}, "valence_edge": {"shift_eV": -0.017, "weight_kept_percent": 97, "on_the_dopant_percent": 0.0}, "free_electrons": {"with_the_dopant": {"fermi_level_above_the_conduction_edge_eV": 0.789, "fermi_level_above_the_valence_edge_eV": 2.497, "absorption_edge's_rise_eV": 0.75, "optical_mass_in_electron_masses": 0.352, "unscreened_plasma_energy_eV": 1.39}, "undoped_in_a_uniform_background": {"gap_change_eV": -0.001, "fermi_level_above_the_conduction_edge_eV": 0.789, "absorption_edge's_rise_eV": 0.791, "optical_mass_in_electron_masses": 0.353, "unscreened_plasma_energy_eV": 1.38}, "undoped_with_rigid_bands": {"fermi_level_above_the_conduction_edge_eV": 0.788, "absorption_edge's_rise_eV": 0.79, "optical_mass_in_electron_masses": 0.354, "optical_mass_by_axis": {"across c": 0.354, "along c": 0.354}, "unscreened_plasma_energy_eV": 1.38, "states_at_the_fermi_level_per_eV_cm3": 1.1e+21}}, "band_at_the_fermi_surface": {"slope_over_the_undoped_band's": 1.01, "with_only_the_seven_nearest_put_down_to_the_array": 1.0, "with_the_array's_own_slowing": 1.0, "weight_kept_percent": 98, "on_the_dopant_percent": 1.5, "mostly_in_its_shell": "s", "on_the_replaced_atom_when_undoped_percent": 0.6}, "scattering_potential_for_electrons_eV_ang3": 97.0}, "TASK, a meta-GGA made for band gaps": {"k_mesh": "3×3×3, through Γ", "spin": "It was run without spin.", "outcome": "Each dopant gives 1 free electron to the host's conduction band, or 4.9×10²⁰ cm⁻³.", "undoped_gap_eV": 2.669, "gap_change_eV": -0.062, "conduction_edge": {"shift_eV": -0.084, "weight_kept_percent": 99, "on_the_dopant_percent": 1.9}, "valence_edge": {"shift_eV": -0.022, "weight_kept_percent": 97, "on_the_dopant_percent": 0.0}, "free_electrons": {"with_the_dopant": {"fermi_level_above_the_conduction_edge_eV": 0.715, "fermi_level_above_the_valence_edge_eV": 3.321, "absorption_edge's_rise_eV": 0.655, "optical_mass_in_electron_masses": 0.365, "unscreened_plasma_energy_eV": 1.36}, "undoped_in_a_uniform_background": {"gap_change_eV": -0.011, "fermi_level_above_the_conduction_edge_eV": 0.718, "absorption_edge's_rise_eV": 0.709, "optical_mass_in_electron_masses": 0.367, "unscreened_plasma_energy_eV": 1.36}, "undoped_with_rigid_bands": {"fermi_level_above_the_conduction_edge_eV": 0.714, "absorption_edge's_rise_eV": 0.716, "optical_mass_in_electron_masses": 0.369, "optical_mass_by_axis": {"across c": 0.366, "along c": 0.375}, "unscreened_plasma_energy_eV": 1.35, "states_at_the_fermi_level_per_eV_cm3": 1.2e+21}}, "band_at_the_fermi_surface": {"slope_over_the_undoped_band's": 1.01, "with_only_the_seven_nearest_put_down_to_the_array": 1.01, "with_the_array's_own_slowing": 0.99, "weight_kept_percent": 98, "on_the_dopant_percent": 2.1, "mostly_in_its_shell": "s", "on_the_replaced_atom_when_undoped_percent": 0.8}, "scattering_potential_for_electrons_eV_ang3": 120.0}, "LAK, a meta-GGA made for gaps and bonding": {"k_mesh": "3×3×3, through Γ", "spin": "It was run without spin.", "outcome": "Each dopant gives 1 free electron to the host's conduction band, or 4.9×10²⁰ cm⁻³.", "undoped_gap_eV": 1.98, "gap_change_eV": -0.037, "conduction_edge": {"shift_eV": -0.054, "weight_kept_percent": 99, "on_the_dopant_percent": 1.5}, "valence_edge": {"shift_eV": -0.018, "weight_kept_percent": 97, "on_the_dopant_percent": 0.0}, "free_electrons": {"with_the_dopant": {"fermi_level_above_the_conduction_edge_eV": 0.763, "fermi_level_above_the_valence_edge_eV": 2.706, "absorption_edge's_rise_eV": 0.728, "optical_mass_in_electron_masses": 0.357, "unscreened_plasma_energy_eV": 1.38}, "undoped_in_a_uniform_background": {"gap_change_eV": 0.006, "fermi_level_above_the_conduction_edge_eV": 0.763, "absorption_edge's_rise_eV": 0.771, "optical_mass_in_electron_masses": 0.358, "unscreened_plasma_energy_eV": 1.37}, "undoped_with_rigid_bands": {"fermi_level_above_the_conduction_edge_eV": 0.762, "absorption_edge's_rise_eV": 0.764, "optical_mass_in_electron_masses": 0.359, "optical_mass_by_axis": {"across c": 0.357, "along c": 0.361}, "unscreened_plasma_energy_eV": 1.37, "states_at_the_fermi_level_per_eV_cm3": 1.2e+21}}, "band_at_the_fermi_surface": {"slope_over_the_undoped_band's": 1.01, "with_only_the_seven_nearest_put_down_to_the_array": 1.0, "with_the_array's_own_slowing": 1.0, "weight_kept_percent": 98, "on_the_dopant_percent": 1.5, "mostly_in_its_shell": "s", "on_the_replaced_atom_when_undoped_percent": 0.7}, "scattering_potential_for_electrons_eV_ang3": 99.0}, "no_result": {"HSE06": "It wasn't run in this cell."}, "agreement": "The methods agree on the number of free carriers. At the undoped lattice the gap narrows in r²SCAN, TASK and LAK. Against the rigid bands', the optical mass changes by no more than 8% in r²SCAN, TASK and LAK."}, "run_times": ["PBEsol relaxation of a doped cell in VASP, 6 runs (63 atoms): 187 to 1,026 s each on 8 vCPUs (AMD EPYC).", "r²SCAN relaxation of a doped cell in VASP, 4 runs (63 to 175 atoms): 1,679 to 12,163 s each on 32 vCPUs (AMD EPYC, Intel Xeon).", "r²SCAN bands of the doped cell in VASP (175 atoms): 4,812 s on 32 vCPUs (AMD EPYC).", "r²SCAN bands of the undoped cell in VASP (175 atoms): 2,347 s on 32 vCPUs (AMD EPYC).", "r²SCAN bands of the undoped cell with carriers in a uniform background in VASP (175 atoms): 4,016 s on 32 vCPUs (Intel Xeon).", "TASK bands of the doped cell in VASP (175 atoms): 33,842 s on 32 vCPUs (AMD EPYC).", "TASK bands of the undoped cell in VASP (175 atoms): 14,621 s on 32 vCPUs (AMD EPYC).", "TASK bands of the undoped cell with carriers in a uniform background in VASP (175 atoms): 7,512 s on 32 vCPUs (AMD EPYC).", "LAK bands of the doped cell in VASP (175 atoms): 4,570 s on 32 vCPUs (AMD EPYC).", "LAK bands of the undoped cell in VASP (175 atoms): 4,769 s on 32 vCPUs (AMD EPYC).", "LAK bands of the undoped cell with carriers in a uniform background in VASP (175 atoms): 3,983 s on 32 vCPUs (AMD EPYC).", "r²SCAN stress of the doped cell in VASP (175 atoms): 9,337 s on 32 vCPUs (AMD EPYC).", "r²SCAN stress of the undoped cell in VASP (175 atoms): 6,287 s on 32 vCPUs (AMD EPYC)."]}